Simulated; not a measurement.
{"formula": "CsPbBr3", "space_group": "Pnma", "property": "an insulator's quasiparticle gap, with spin–orbit coupling", "method": {"name": "G₀W₀ with spin–orbit coupling, starting from the crystal as relaxed in r²SCAN+rVV10", "program": "dft", "run_in": "G₀W₀ with spin–orbit coupling", "as_run": ["G₀W₀ from r²SCAN, by the DFT code, on the structure that r²SCAN+rVV10 relaxed in the DFT code, with the screening's full dependence on frequency and without phonons. Each band edge is then moved as spin–orbit coupling moves it in r²SCAN."], "by_quantity": ["band gap, least direct gap: G₀W₀ from r²SCAN, plus r²SCAN's shift by spin–orbit coupling"], "in_general": "One step of many-body perturbation theory corrects the band edges, usually r²SCAN's. With elements beyond Ni, each then moves as spin–orbit coupling moves it in r²SCAN. Excitons and phonons are left out. On 23 heavy-atom crystals it missed measured gaps by 0.2 eV on average and 0.9 at worst, mostly too wide. Beyond those, CsF's was 0.8 too narrow. Copper's filled d levels make gaps about 1 eV too narrow, probably partly because our basis is incomplete. The DFT code calculates the quasiparticle levels, and r²SCAN's with and without the coupling. Our own scripts extrapolate the first in plane waves and k-points, interpolate them onto the crystal's denser bands, and add the coupling's effect.", "caveats": ["No parameter was fitted to measurement, but r²SCAN is G₀W₀'s usual start here because it came nearest to measured gaps in tests, which may have included this crystal."]}, "notes": ["G₀W₀ from r²SCAN, by the DFT code, on the structure that r²SCAN+rVV10 relaxed in the DFT code, with the screening's full dependence on frequency and without phonons. Each band edge is then moved as spin–orbit coupling moves it in r²SCAN."], "values": {"band_gap_by_G₀W₀_plus_r²SCAN's_shift_by_spin–orbit_coupling_in_eV": 2.56, "least_direct_gap_by_G₀W₀_plus_r²SCAN's_shift_by_spin–orbit_coupling_in_eV": 2.56, "excess_of_the_least_direct_gap_over_the_band_gap_by_G₀W₀_plus_r²SCAN's_shift_by_spin–orbit_coupling_in_eV": 0}, "structure": {"cell": {"a": 8.434, "b": 11.736, "c": 7.909}, "sites": [["Cs", "4c", 0.0727, 0.25, 0.4746], ["Pb", "4a", 0, 0, 0], ["Br", "4c", 0.4958, 0.25, 0.57], ["Br", "8d", 0.196, 0.5362, 0.6891]], "relaxed_in": "r²SCAN+rVV10", "starting_structure": "a measured one from the Crystallography Open Database"}, "notes_on_the_results": {"notes": ["Band gap in G₀W₀, with spin–orbit coupling: 2.56 eV, direct, at Γ. Without the coupling the band gap is 3.67 eV. The steps and the error that follow are of that gap.", "In r²SCAN without rVV10, G₀W₀'s two edge states lie 2.37 eV apart. With bare exact exchange in place of r²SCAN's exchange and correlation they would lie 7.5 eV apart, so screening takes back 3.8 eV. The quasiparticles' weights Z are 0.79 at the top and 0.81 at the bottom.", "Convergence: 8 k-points, with the screening and the empty bands cut off at 100 eV, give an unconverged 3.31 eV. Extrapolating the mesh, from 4 and 8 points, changes that by +0.02 eV. Extrapolating the basis, by runs with harder PAW files and cutoffs of up to 260 eV on a coarser mesh, and by a remainder that is fitted to higher cutoffs in small cells, changes it by +0.34 eV. The numerical error is about ±0.07 eV, mostly from the basis."], "on_the_method": {"caveats": ["The numerical error is about ±0.07 eV, mostly from the basis."], "uncertainty_of_the_calculation": {"band gap": "0.07 eV"}}}, "run_times": {"this_calculation": ["G₀W₀@r²SCAN quasiparticle energies with their ground state, 4 runs (20 atoms): from 2.9 min (1 k-point, 2,077 bands, 105 eV screening cutoff) to 8.8 min (8 k-points, 1,866 bands, 100 eV screening cutoff) on 16 vCPUs (AMD EPYC), summing to 25 min.", "G₀W₀@r²SCAN quasiparticle energies with their ground state (20 atoms, 1 k-point, 1,866 bands, 100 eV screening cutoff): 3.4 min on 4 vCPUs (AMD EPYC).", "G₀W₀@r²SCAN quasiparticle energies with their ground state (20 atoms, 1 k-point, 7,616 bands, 260 eV screening cutoff): 22 min on 60 vCPUs (AMD EPYC).", "r²SCAN+rVV10 single point with band energies (20 atoms, 18 k-points, bands at 1 k-point): 21 s on 4 vCPUs (AMD EPYC).", "r²SCAN single point (20 atoms, 18 k-points): 10 s on 4 vCPUs (AMD EPYC).", "r²SCAN single point (20 atoms, 72 k-points): 16 s on 16 vCPUs (Intel Xeon).", "r²SCAN single point with band energies (20 atoms, 18 k-points, bands at 47 k-points): 32 s on 16 vCPUs (Intel Xeon).", "r²SCAN single point with band energies (20 atoms, 18 k-points, bands at 4 k-points): 13 s on 4 vCPUs (AMD EPYC).", "r²SCAN+SOC single point with band energies (20 atoms, 18 k-points, with a search for the band edges over many further k-points): 11 min on 16 vCPUs (AMD EPYC).", "Together these used 32 vCPU-hours."]}}